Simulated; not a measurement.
{"formula": "K4BaSi3O9", "space_group": "Ama2", "property": "surface energy and band edges", "of": {"face": "(0 1 1)", "terminations": ["K (out of KBa2), with Si at 0.38 Å beneath it as cut", "2 Ba (out of KBa2), with 2 O at 0.91 Å beneath it as cut"]}, "method": {"name": "r²SCAN on a slab", "program": "dft"}, "notes": ["The cut shares one plane's atoms unevenly between the two sides, and a face that ends in a whole plane can have very different values.", "The cut breaks 12.4 K–O (2.63 to 3.51 Å), 9.9 Ba–O (2.54 to 3.14 Å) and 1.2 Si–O (1.61 Å) bonds per nm², for the two new faces together.", "The slab's two sides differ, so its energy and stress are their means, and any pair of numbers is in the order of the terminations.", "The slab is bare and stoichiometric. A learned potential (PET-OMat) chose its cut.", "The remaining notes are on the crystal's structure and ground state.", "The gap in r²SCAN is typically 20 to 30% too narrow, by our tests."], "caution": "Some of these results are doubtful; see the notes after them.", "structure": {"cell": {"a": 11.141, "b": 8.117, "c": 11.974}, "sites": [["K", "4a", 0, 0, 0], ["K", "4a", 0, 0, 0.4725], ["K", "4b", 0.25, 0.0496, 0.6876], ["K", "4b", 0.25, 0.2422, 0.9696], ["Ba", "4b", 0.25, 0.0033, 0.2255], ["Si", "4b", 0.25, 0.2725, 0.4274], ["Si", "8c", 0.0266, 0.3028, 0.246], ["O", "4a", 0, 0, 0.7172], ["O", "4b", 0.25, 0.0814, 0.4619], ["O", "4b", 0.25, 0.4079, 0.5235], ["O", "8c", 0.0856, 0.2248, 0.1362], ["O", "8c", 0.0923, 0.2782, 0.7971], ["O", "8c", 0.132, 0.3065, 0.3452]], "relaxed_in": "r²SCAN", "starting_structure": "a calculated one from the Materials Project", "slab": {"atoms": 102, "thickness_A": 20.2, "surface_cell": {"a": 7.23, "b": 11.14, "gamma": 90.0}}}, "values": {"mean_surface_energy_J_per_m2": null, "ionisation_energy_eV": null, "electron_affinity_eV": null}, "ground_state": {"method": "r²SCAN", "program": "dft", "energy_above_hull_meV_per_atom": 0, "magnetic_order": "none"}, "notes_on_the_results": {"notes": ["Those differ slightly, which adds to the error of any difference between the runs, and can by itself fail a check.", "As cut, the slab has an electric field inside, from a polar cut or from charge that passes between its sides, and it wasn't relaxed. Another termination of this face needn't have one. Such a field tilts a slab's levels, and makes its energy depend on its thickness. So its figures are unreliable, and none is given as a value."], "on_the_method": {"known_error": "None applies, since it gives no value."}}, "run_times": {"this_property": ["The learned potential PET-OMat, first guess at the structure, which DFT may not use (34 atoms): 11 s on 4 vCPUs (AMD EPYC).", "The learned potential PET-OMat, screening and relaxations of candidate slabs, 6 runs: from 1.7 min (at most 128 atoms, 1 face) to 11 min (at most 128 atoms, 10 faces) on 16 vCPUs, summing to 28 min.", "r²SCAN single point, 15 runs: from 32 s (68 atoms, 9 k-points, cell with vacuum) to 11 min (102 atoms, 35 k-points, cell with vacuum) on 16 vCPUs, summing to 54 min.", "r²SCAN single point, 5 runs (34 atoms): from 52 s (3×3×3 k-mesh) to 85 s (30 k-points) on 4 vCPUs (Intel Xeon), summing to 5.3 min.", "r²SCAN relaxation in a fixed cell, 2 runs (9 k-points, cell with vacuum): 44 s (34 atoms, 9 steps) and 2.2 min (68 atoms, 10 steps) on 16 vCPUs (Intel Xeon).", "r²SCAN single point with band energies (68 atoms, 9 k-points, bands at 20 k-points, cell with vacuum): 90 s on 16 vCPUs (Intel Xeon).", "r²SCAN single point with band energies, 2 runs (34 atoms, bands at 1 k-point): 44 s (16 k-points) and 49 s (18 k-points) on 4 vCPUs (Intel Xeon).", "r²SCAN single point, 2 runs (102 atoms, cell with vacuum): 2.7 min (6 k-points) and 21 min (40 k-points) on 16 vCPUs.", "HSE06 single point with band energies (34 atoms, 16 k-points, bands at 1 k-point): 55 s on 16 vCPUs (Intel Xeon).", "Together these used 30 vCPU-hours.", "These runs were for 6 cuts of its faces together."]}}